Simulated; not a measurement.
{"formula": "C12H16INO2S", "space_group": "P2_1", "property": "band gap", "method": {"name": "HSE06, without phonons or spin–orbit coupling, but for the values that name the coupling", "program": "dft", "known_error": "In our tests on crystals of molecules or rare-gas atoms, HSE06's gap was 2 to 4.6 eV narrower than our G₀W₀'s and 3.8 narrower than one measured band gap, though 0.3 above one edge of absorption."}, "notes": ["The change that spin–orbit coupling makes to the gap is from HSE06 made self-consistent with it.", "Coordinates of k are in the reciprocal axes of the conventional cell."], "values": {"band_gap_eV": 4.82, "gap_type": "indirect, but nearly direct", "valence_top_at": "zone-boundary point k = (0, 0, 0.5)", "conduction_bottom_at": "zone-boundary point k = (0.5, 0, 0)", "least_direct_gap_eV": 4.84, "least_direct_gap_at": "zone-boundary point k = (0.5, 0, 0)", "band_gap_with_spin_orbit_eV": 4.65, "least_direct_gap_with_spin_orbit_eV": 4.66}, "structure": {"cell": {"a": 7.316, "b": 7.487, "c": 11.908, "beta": 93.16}, "sites": [["C", "2a", -0.0106, 0, 0.4781], ["C", "2a", 0.0883, 0.8434, 0.2785], ["C", "2a", 0.0935, 0.389, 0.7071], ["C", "2a", 0.1442, 0.4639, 0.606], ["C", "2a", 0.1729, 0.958, 0.4644], ["C", "2a", 0.1657, 0.6242, 0.9531], ["C", "2a", 0.2193, 0.8756, 0.3649], ["C", "2a", 0.2451, 0.8086, 0.9764], ["C", "2a", 0.3159, 0.8614, 0.8628], ["C", "2a", 0.318, 1.0044, 0.5529], ["C", "2a", 0.3991, 0.6891, 0.8188], ["C", "2a", 0.3971, 0.1696, 0.1525], ["H", "2a", 0.0491, 0.5625, 0.4445], ["H", "2a", 0.0309, 0.6341, 0.9083], ["H", "2a", 0.1256, 0.7807, 0.201], ["H", "2a", 0.1427, 0.9016, 1.0045], ["H", "2a", 0.1547, 0.542, 0.0279], ["H", "2a", 0.2005, 0.9031, 0.8069], ["H", "2a", 0.2869, 0.4914, 0.5925], ["H", "2a", 0.2642, 1.0149, 0.6362], ["H", "2a", 0.3601, 0.838, 0.3532], ["H", "2a", 0.3571, 0.8, 0.0409], ["H", "2a", 0.378, 0.1347, 0.5347], ["H", "2a", 0.3477, 0.038, 0.1739], ["H", "2a", 0.3721, 0.6757, 0.728], ["H", "2a", 0.3587, 0.2023, 0.0652], ["H", "2a", 0.4147, 0.9704, 0.8674], ["H", "2a", 0.4293, 0.9071, 0.5563], ["O", "2a", 0.1741, 0.246, 0.9015], ["O", "2a", 0.4251, 0.2981, 0.7709], ["N", "2a", 0.302, 0.5465, 0.8797], ["S", "2a", 0.258, 0.3548, 0.8189], ["I", "2a", 0.2426, 0.3512, 0.2529]], "relaxed_in": "r²SCAN+rVV10", "starting_structure": "a measured one from the Crystallography Open Database"}, "ground_state": {"method": "r²SCAN+rVV10", "program": "dft", "energy_above_hull_meV_per_atom": 197, "band_gap_eV": 3.96, "band_gap_with_spin_orbit_eV": 3.84, "magnetic_order": "none"}, "notes_on_the_results": {"notes": ["The remaining notes are on the crystal's structure and ground state.", "Its volume ends 8% smaller than in the measured structure from which it began. The calculation leaves out thermal and zero-point expansion."]}, "run_times": {"this_property": ["HSE06 single point with band energies, 2 runs (66 atoms, 8 k-points): 31 s (bands at 4 k-points) and 39 s (bands at 2 k-points) on 16 vCPUs (Intel Xeon).", "HSE06+SOC single point with band energies (66 atoms, 8 k-points, bands at 2 k-points): 3.4 min on 32 vCPUs (Intel Xeon).", "Together these used 2.1 vCPU-hours."]}}